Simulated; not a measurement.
{"formula": "AgCu2SbS4", "space_group": "I-42m", "property": "optical response and colour of a metal", "method": {"name": "r²SCAN", "program": "dft", "known_error": "In our tests on 21 metals, its reflectance near 633 nm missed the measured one by 4 percentage points in the median, but by 19 to 28 in copper, TiN and AuAl₂, and in an earlier test by 38 in VN."}, "notes": ["The spectrum is that of independent particles, without local fields or spin–orbit coupling. The free electrons' damping isn't calculated, but taken as 0.1 eV. The transitions between bands are smeared by 0.1 eV, and their lifetimes, which would smooth peaks and dips, are left out.", "A reflectance is a flat surface's at normal incidence, and the colour is that of its mirror reflection in daylight. They and ε are means over polarisations. The film is free-standing and has that mean ε, and the sunlight is AM1.5G. The sphere is far smaller than the wavelength, and a value for a range is a mean over photon energy. The dip is the lowest clear local minimum from 390 to 750 nm, and its place is only rough.", "r²SCAN puts the filled d bands of Cu too high, so any transitions from them begin too low, in a true metal by some tenths of an eV.", "The remaining notes are on the crystal's structure and ground state.", "r²SCAN puts Cu's and Ag's filled d levels too high, so such a compound's gap is typically 0.6 to 1.1 eV too narrow, and can close."], "caution": "Some of these results are doubtful; see the notes after them.", "values": {"unscreened_plasma_energy_of_free_electrons_eV": null, "polarisation_of_plasmon_and_onset": "none, as they are those of the mean ε", "lowest_plasmon_eV": null, "interband_onset_eV": null, "reflectance_percent": {"450 nm": 29, "550 nm": 26, "633 nm": 26, "650 nm": 25}, "permittivity_at_633_nm": {"ε1": 7.7, "ε2": 4.5}, "dip_in_reflectance": {"wavelength_nm": 500, "reflectance_percent": 23}, "interband_ε2": {"0.5 eV": 4.4, "0.75 eV": 5.9, "1 eV": 11, "1.25 eV": 11, "1.5 eV": 5.7, "2 eV": 4.9, "3 eV": 8.7, "5 eV": 5.9}, "colour_CIELAB": {"L*": 58, "a*": 4, "b*": -5, "C*": 6}, "sunlight_absorbed_by_an_opaque_piece_percent": 69, "daylight_through_a_10_nm_film_percent": 59, "width_of_hyperbolic_range_eV": 0.0, "absorption_of_a_small_sphere_in_water_um2_per_um3": {"400 to 700 nm": 8.4, "700 to 1350 nm": 6.5}, "mean_interband_ε2_from_800_to_2500_nm": 8.3}, "structure": {"cell": {"a": 5.579, "c": 10.71}, "sites": [["Ag", "2a", 0, 0, 0], ["Cu", "4d", 0, 0.5, 0.25], ["Sb", "2b", 0, 0, 0.5], ["S", "8i", 0.2402, 0.2402, 0.3603]], "relaxed_in": "r²SCAN", "starting_structure": "a calculated one from the Alexandria database"}, "ground_state": {"method": "r²SCAN", "program": "dft", "energy_above_hull_meV_per_atom": 18, "magnetic_order": "none"}, "notes_on_the_results": {"notes": ["In this method it is a semimetal, whose few free carriers depend on how the Fermi level is smeared. Their plasma energy comes out about 0.1 eV (0.1 across c and 0.2 along c), which is too rough to count as a value, and the plasmon gets none either.", "Up to 8 eV, the mean ε₂ of the transitions between bands has local peaks of 13 at 1.1 eV, 9.1 at 3.1 eV, 8.7 at 3.6 eV and 9.1 at 6.8 eV. It is already over 1 at 0.3 eV, the lowest energy that is looked at, so no onset is given.", "At 633 nm, depending on the polarisation, it reflects 23% across c and 32% along c, a contrast of 9 points.", "Between 0.5 and 5 eV, a small sphere of it in water absorbs with its most prominent peak at 1.45 eV, where its cross-section for each volume is 9.8 μm² per μm³ and ε is 3.3 + 7.2i for the polarisation that absorbs most. By 5 eV that cross-section has risen further, to 38. The sphere's plasmon needs ε₁ near −3.5 and a small ε₂.", "From 6.92 eV to 8 eV, the highest that is looked at, ε₁ is negative for one polarisation and positive for another. But to count as hyperbolic it has to be larger in size than ε₂ in both, and no such range is 0.05 eV wide. Within that stretch it comes nearest at 7.99 eV, where ε is 0.93 + 5.0i across c and −1.5 + 5.1i along c."]}, "run_times": {"this_property": ["r²SCAN single point with independent-particle optics (8 atoms, 392 k-points, 48 empty bands): 9.7 min on 4 vCPUs (AMD EPYC)."]}}